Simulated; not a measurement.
{"formula": "NaBa3IrO6", "space_group": "R-3c", "property": "refractive index and optical absorption", "method": {"name": "r²SCAN by independent particles, moved to HSE06's gap, without excitons, local fields, phonons or spin–orbit coupling", "program": "dft"}, "notes": ["The remaining notes are on the crystal's structure and ground state.", "The magnetic orders were compared without spin–orbit coupling, which is strong on Ir, and can change which is lowest.", "r²SCAN can choose the wrong magnetic order, or give one to a crystal that really has none."], "caution": "Some of these results are doubtful; see the notes after them.", "values": {"refractive_index_at_589_nm": null, "onset_of_direct_absorption_at_1_per_μm_eV": null}, "structure": {"cell": {"a": 10.143, "c": 11.9}, "sites": [["Na", "6a", 0, 0, 0.25], ["Ba", "18e", 0.3562, 0, 0.25], ["Ir", "6b", 0, 0, 0], ["O", "36f", 0.0169, 0.167, 0.4008]], "relaxed_in": "r²SCAN", "starting_structure": "a measured one from the Crystallography Open Database"}, "ground_state": {"method": "r²SCAN", "program": "dft", "energy_above_hull_meV_per_atom": 0, "magnetic_order": "antiferromagnetic"}, "notes_on_the_results": {"notes": ["The DFT code lacked the memory to interpolate this spectrum, and summed it over its coarse mesh of k-points alone, so its values can be far off.", "The DFT code lacked the memory to interpolate between k-points, and summed over this coarse mesh's own, so these values can be far off. So none of the figures in these notes is given as a value.", "Optical spectrum by independent particles, in the DFT code with r²SCAN, without excitons, local fields, phonons or spin–orbit coupling. Every transition is moved up by 1.19 eV, which makes the least direct gap 1.49 eV, as in HSE06. The band gap in HSE06 is 1.46 eV, and without phonons nothing is absorbed between the two.", "The transition across r²SCAN's least direct gap is forbidden or nearly so: its Kane energy 2|p|²/m is under 0.01 eV. No transition at that point up to 3.0 eV higher has a mean Kane energy of 1 eV.", "Averaged over polarisations, absorption reaches 1 per μm (10⁴ cm⁻¹) at 1.52 eV, which is 0.06 eV above the band gap of 1.46 eV, and 10 per μm at 1.62 eV. At 589 nm (2.10 eV) it is 9.0 per μm.", "The polarisations' onsets lie close together: their spread, from where one reaches 1 per μm to where all do, is 0.05 eV.", "Up to 8 eV, the mean ε₂ has 5 peaks, of which the lowest in energy and the most prominent are 5.0 at 1.7 eV, 3.2 at 3.9 eV, 1.7 at 5.2 eV and 4.3 at 6.9 eV.", "With the ions held, the mean permittivity is 5.20 in the static limit, for a long-wave index of 2.28 and a birefringence of 0.153. At 589 nm the mean refractive index is 1.71 (1.90 across c and 1.39 along c), with a birefringence of 0.665. That photon's energy lies above the direct gap, so the index there is the real part of a complex one, and can change fast with the wavelength. The mean index rises by 0.0800 from 656 to 486 nm, for an Abbe number of 8.8, which doesn't count, since the crystal absorbs at or near those wavelengths.", "Sunlight (AM1.5G) offers 30.5 mA/cm² above the band gap of 1.46 eV, of which a film 500 nm thick on a mirror, with no reflection at its front, absorbs 24.5. With only the radiative loss of a perfect absorber with that gap, the film's efficiency would be 26.1%.", "The shift exceeds the gap that it corrects, so the strength of the absorption near the edge is uncertain. In a magnet one shift for all transitions is crude, and those within an ion's own shell, which colour many such crystals, are missing. Its magnetic order, with its orbitals, has less symmetry than the given structure, and so adds to any difference between polarisations. Domains, or warmth, would average that part out. If p, d or f levels of Ir form a band edge, spin–orbit coupling mixes them, which can brighten a weak or forbidden transition, though not one that parity forbids.", "The order of its spins splits polarisations that the given structure makes alike, so the spread of the onsets is unsure, and the birefringence may owe something to that order.", "HSE06 can hold up moments and open a false gap in a compound of a 4d or 5d metal that is really a metal, as many ruthenates and molybdates are.", "The remaining notes are on the crystal's structure and ground state.", "In its magnetic order, a distortion strains the crystal by up to 0.8% and shifts atoms by up to 0.05 Å, which is averaged out in the structure that is given.", "The ground state's band edges weren't searched for again with spin–orbit coupling, so its gap with that may be too wide.", "Without a U, the gap in r²SCAN of a compound with moments on an open d shell can be several times too narrow.", "By the formula's charges, its Ir has four 5d electrons, and in an octahedron spin–orbit coupling usually leaves such an ion with no moment (J = 0). So the real crystal may well have no moments on Ir, and no order of them. In our tests K₂OsBr₆ and Ba₂YIrO₆ kept their moments even with the coupling, though both are really non-magnetic (Warzanowski et al., doi:10.1103/PhysRevB.108.125120, 2023; and Hammerath et al., arXiv:1707.06027, 2017)."], "on_the_method": {"known_error": "Our tests don't cover a spectrum that fails its checks."}}, "run_times": {"this_property": ["HSE06 single point with band energies (88 atoms, 4 k-points, bands at 2 k-points, spin-polarised): 3.4 min on 32 vCPUs (AMD EPYC).", "r²SCAN single point with independent-particle optics (88 atoms, 32 k-points, 447 empty bands, spin-polarised): 20 min on 32 vCPUs (AMD EPYC).", "r²SCAN single point with independent-particle optics (88 atoms, 32 k-points, 1 k-point for the optics, 261 empty bands, spin-polarised): 19 min on 16 vCPUs (AMD EPYC).", "Together these used 18 vCPU-hours."]}}